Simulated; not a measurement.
{"formula": "GdFe3(BO3)4", "space_group": "R32", "property": "infrared spectrum", "method": {"name": "r²SCAN+U (U = 2.5 eV on Fe), from the harmonic vibrations at Γ and the Born charges, with those charges from Berry phases, and with the electronic permittivity in HSE06", "program": "dft", "known_error": "In our tests of r²SCAN on 200 measured infrared and Raman lines of 41 crystals, half of the frequencies were within 1.6% and nine in ten within 7%, soft ones worst, but no intensity was compared with a measurement; none of those tests was on a magnet."}, "notes": ["In our tests HSE06's electronic permittivity was 5% below the measured one in MnO, and 7 to 25% below PBEsol+U's in four oxides.", "By symmetry, the optical modes are 7A1, seen in Raman spectra alone; 12A2, seen in infrared spectra alone; and 19E, seen in both Raman and infrared spectra.", "Only a few kinds of bond are examined in naming a mode's motion, so it may also stretch others.", "The lines are at their harmonic, transverse frequencies. Stability away from Γ wasn't calculated. Intensities are areas, averaged over directions and for a mole of the formula as it's written. A relative one has the largest as 100, and is null where symmetry forbids the line. Brackets give the direction of the field that is absorbed. Only the main shares of the kinetic energy are given.", "The remaining notes are on the crystal's structure and ground state.", "In our tests on oxides, the gap in r²SCAN with a U missed measured ones by 0.5 eV on average, and was about as often too wide as too narrow.", "r²SCAN+U can choose the wrong magnetic order, or give one to a crystal that really has none."], "structure": {"cell": {"a": 9.578, "c": 7.6}, "sites": [["Gd", "3a", 0, 0, 0], ["Fe", "9d", 0.5488, 0, 0], ["B", "3b", 0, 0, 0.5], ["B", "9e", 0.4489, 0, 0.5], ["O", "9e", 0.5923, 0, 0.5], ["O", "9e", 0.8562, 0, 0.5], ["O", "18f", 0.0237, 0.2112, 0.1826]], "relaxed_in": "r²SCAN+U (U = 2.5 eV on Fe)", "starting_structure": "a measured one from the Crystallography Open Database"}, "values": {"infrared_active_lines": 31, "strongest_line_cm-1": 1216, "its_intensity_km_per_mol": 8307, "total_intensity_km_per_mol": 22320, "highest_polar_longitudinal_frequency_cm-1": 1426, "lines": [{"frequency_cm-1": 43, "symmetry": "A2 (∥ c)", "relative_intensity": 0, "raman_active": false, "kinetic_energy": "O 43%, Gd 41%"}, {"frequency_cm-1": 85, "symmetry": "E (⊥ c)", "relative_intensity": 2, "raman_active": true, "kinetic_energy": "Gd 56%, O 24%, Fe 17%"}, {"frequency_cm-1": 158, "symmetry": "E (⊥ c)", "relative_intensity": 0, "raman_active": true, "kinetic_energy": "Fe 51%, O 39%"}, {"frequency_cm-1": 159, "symmetry": "A2 (∥ c)", "relative_intensity": 1, "raman_active": false, "kinetic_energy": "O 51%, Fe 44%"}, {"frequency_cm-1": 177, "symmetry": "A1", "relative_intensity": null, "raman_active": true, "kinetic_energy": "Fe 56%, O 34%"}, {"frequency_cm-1": 190, "symmetry": "A2 (∥ c)", "relative_intensity": 0, "raman_active": false, "kinetic_energy": "O 48%, Fe 28%, Gd 22%"}, {"frequency_cm-1": 192, "symmetry": "E (⊥ c)", "relative_intensity": 1, "raman_active": true, "kinetic_energy": "O 73%, Fe 17%"}, {"frequency_cm-1": 198, "symmetry": "A2 (∥ c)", "relative_intensity": 1, "raman_active": false, "kinetic_energy": "O 82%", "motion": "turns BO₃ groups"}, {"frequency_cm-1": 229, "symmetry": "E (⊥ c)", "relative_intensity": 0, "raman_active": true, "kinetic_energy": "O 54%, Fe 37%"}, {"frequency_cm-1": 250, "symmetry": "A2 (∥ c)", "relative_intensity": 4, "raman_active": false, "kinetic_energy": "O 60%, Fe 31%"}, {"frequency_cm-1": 262, "symmetry": "E (⊥ c)", "relative_intensity": 6, "raman_active": true, "kinetic_energy": "O 60%, Fe 34%"}, {"frequency_cm-1": 270, "symmetry": "E (⊥ c)", "relative_intensity": 8, "raman_active": true, "kinetic_energy": "O 58%, Fe 39%"}, {"frequency_cm-1": 279, "symmetry": "A2 (∥ c)", "relative_intensity": 7, "raman_active": false, "kinetic_energy": "O 69%", "motion": "shifts BO₃ groups"}, {"frequency_cm-1": 303, "symmetry": "A1", "relative_intensity": null, "raman_active": true, "kinetic_energy": "O 69%, Fe 30%"}, {"frequency_cm-1": 309, "symmetry": "E (⊥ c)", "relative_intensity": 9, "raman_active": true, "kinetic_energy": "O 84%"}, {"frequency_cm-1": 343, "symmetry": "E (⊥ c)", "relative_intensity": 4, "raman_active": true, "kinetic_energy": "O 81%", "motion": "turns BO₃ groups"}, {"frequency_cm-1": 364, "symmetry": "A2 (∥ c)", "relative_intensity": 5, "raman_active": false, "kinetic_energy": "O 74%", "motion": "stretches Fe–O"}, {"frequency_cm-1": 384, "symmetry": "E (⊥ c)", "relative_intensity": 10, "raman_active": true, "kinetic_energy": "O 67%, Fe 21%", "motion": "stretches Fe–O"}, {"frequency_cm-1": 388, "symmetry": "E (⊥ c)", "relative_intensity": 18, "raman_active": true, "kinetic_energy": "O 76%, Fe 16%", "motion": "stretches Fe–O"}, {"frequency_cm-1": 393, "symmetry": "A2 (∥ c)", "relative_intensity": 3, "raman_active": false, "kinetic_energy": "O 72%", "motion": "shifts BO₃ groups"}, {"frequency_cm-1": 437, "symmetry": "E (⊥ c)", "relative_intensity": 0, "raman_active": true, "kinetic_energy": "O 78%, Fe 16%", "motion": "stretches Fe–O"}, {"frequency_cm-1": 469, "symmetry": "A1", "relative_intensity": null, "raman_active": true, "kinetic_energy": "O 81%", "motion": "stretches Fe–O"}, {"frequency_cm-1": 577, "symmetry": "E (⊥ c)", "relative_intensity": 0, "raman_active": true, "kinetic_energy": "O 88%", "motion": "bends BO₃ groups"}, {"frequency_cm-1": 623, "symmetry": "A2 (∥ c)", "relative_intensity": 0, "raman_active": false, "kinetic_energy": "O 88%", "motion": "bends BO₃ groups"}, {"frequency_cm-1": 626, "symmetry": "E (⊥ c)", "relative_intensity": 0, "raman_active": true, "kinetic_energy": "O 86%", "motion": "bends BO₃ groups"}, {"frequency_cm-1": 631, "symmetry": "A1", "relative_intensity": null, "raman_active": true, "kinetic_energy": "O 92%", "motion": "bends BO₃ groups"}, {"frequency_cm-1": 664, "symmetry": "E (⊥ c)", "relative_intensity": 2, "raman_active": true, "kinetic_energy": "O 82%, B 17%", "motion": "bends BO₃ groups"}, {"frequency_cm-1": 681, "symmetry": "A2 (∥ c)", "relative_intensity": 15, "raman_active": false, "kinetic_energy": "B 76%, O 24%", "motion": "bends BO₃ groups"}, {"frequency_cm-1": 729, "symmetry": "E (⊥ c)", "relative_intensity": 0, "raman_active": true, "kinetic_energy": "B 63%, O 37%", "motion": "bends BO₃ groups"}, {"frequency_cm-1": 736, "symmetry": "A2 (∥ c)", "relative_intensity": 3, "raman_active": false, "kinetic_energy": "B 72%, O 28%", "motion": "bends BO₃ groups"}, {"frequency_cm-1": 955, "symmetry": "A1", "relative_intensity": null, "raman_active": true, "kinetic_energy": "O 100%", "motion": "stretches B–O symmetrically"}, {"frequency_cm-1": 968, "symmetry": "E (⊥ c)", "relative_intensity": 0, "raman_active": true, "kinetic_energy": "O 99%", "motion": "stretches B–O symmetrically"}, {"frequency_cm-1": 987, "symmetry": "A1", "relative_intensity": null, "raman_active": true, "kinetic_energy": "O 98%", "motion": "stretches B–O symmetrically"}, {"frequency_cm-1": 1216, "symmetry": "E (⊥ c)", "relative_intensity": 100, "raman_active": true, "kinetic_energy": "B 75%, O 24%", "motion": "stretches B–O antisymmetrically"}, {"frequency_cm-1": 1238, "symmetry": "E (⊥ c)", "relative_intensity": 18, "raman_active": true, "kinetic_energy": "B 71%, O 28%", "motion": "stretches B–O antisymmetrically"}, {"frequency_cm-1": 1250, "symmetry": "A1", "relative_intensity": null, "raman_active": true, "kinetic_energy": "B 73%, O 27%", "motion": "stretches B–O antisymmetrically"}, {"frequency_cm-1": 1275, "symmetry": "A2 (∥ c)", "relative_intensity": 1, "raman_active": false, "kinetic_energy": "B 74%, O 26%", "motion": "stretches B–O antisymmetrically"}, {"frequency_cm-1": 1295, "symmetry": "E (⊥ c)", "relative_intensity": 47, "raman_active": true, "kinetic_energy": "B 73%, O 27%", "motion": "stretches B–O antisymmetrically"}]}, "ground_state": {"method": "r²SCAN+U", "program": "dft", "energy_above_hull_meV_per_atom": 10, "magnetic_order": "antiferromagnetic"}, "notes_on_the_results": {"notes": ["The Born charges, as means over directions and each element's atoms, are 4.04 for Gd, 3.83 for Fe, 2.51 for B and −2.13 for O. A line's dipole needn't follow from the mean Born charges, since their principal values run from 0.71 to 3.61 for B and from −3.25 to −1.09 for O."]}, "run_times": {"this_property": ["r²SCAN+U finite-difference Γ-point phonons with their ground state (40 atoms, 50 k-points, spin-polarised): 12 min on 16 vCPUs (AMD EPYC).", "r²SCAN+U single point with Berry-phase polarisation, 25 runs (40 atoms, 4×4×4 k-mesh, spin-polarised): 19 to 77 s each on 16 vCPUs, summing to 25 min.", "HSE06 single point (40 atoms, 3×3×3 k-mesh, spin-polarised): 62 s on 16 vCPUs (AMD EPYC).", "HSE06 DFPT permittivity and Born charges with their ground state (40 atoms, 3×3×3 k-mesh, further k-points of its own for the field's response, spin-polarised): 7.4 min on 32 vCPUs (AMD EPYC).", "Together these used 14 vCPU-hours."]}}